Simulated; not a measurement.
{"formula": "TiCuAu4", "space_group": "Pmmm", "property": "altermagnetism and spin splitting", "method": {"name": "r²SCAN", "program": "dft", "known_error": "Its classing of a given order agreed with a second analysis for all 137 antiferromagnets in our tests, so it is as sure as the calculated order and structure."}, "notes": ["These values belong to the calculated collinear order, which may well not be the real one, and another order would have others.", "The values leave out spin–orbit coupling.", "The remaining notes are on the crystal's structure and ground state.", "r²SCAN can give a metal moments that are too large, or that the real one lacks, and can choose the wrong order."], "caution": "The crystal's structure or ground state is in some doubt; see the notes after the results.", "values": {"is_altermagnet": false, "largest_spin_moment_within_a_sphere_μB": 0.67}, "structure": {"cell": {"a": 3.067, "b": 3.608, "c": 8.873}, "sites": [["Ti", "1a", 0, 0, 0], ["Cu", "1h", 0.5, 0.5, 0.5], ["Au", "2q", 0, 0, 0.3443], ["Au", "2t", 0.5, 0.5, 0.1648]], "relaxed_in": "r²SCAN", "starting_structure": "a calculated one from the Open Quantum Materials Database"}, "ground_state": {"method": "r²SCAN", "program": "dft", "energy_above_hull_meV_per_atom": 57, "magnetic_order": "antiferromagnetic", "kind_of_order_is_decided_in_this_method": false}, "notes_on_the_results": {"notes": ["In the calculated order, spins are parallel out to 3.07 Å, and opposed in half of the Ti–Ti pairs at 3.61 Å and in half at 4.74 Å. The real crystal's pattern can be another.", "It isn't an altermagnet, since a translation takes one spin's atoms to the other's, which makes the two spins' bands the same at every k-point. None of the orders that were searched is one.", "The remaining notes are on the crystal's structure and ground state.", "The crystal's relaxation began in space group P4/mmm with 6 atoms in the primitive cell, and didn't keep that symmetry.", "The magnetic order is undecided, since the lowest states are too close to rank with confidence.", "Against the structure on which the magnetic orders were first compared, the lowest one's relaxation strains the crystal by up to 9.4%."]}}